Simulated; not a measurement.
{"formula": "SrCN2", "space_group": "R-3m", "property": "point defect", "of": {"defect": "interstitial H"}, "method": {"name": "r²SCAN supercell at one k-point, searched from several starting structures in PBEsol, corrected for its size, and set against HSE06's band edges", "program": "VASP 6.6.1, with our DFT code for the band edges and the permittivity, and pydefect 0.10.1 for the correction", "known_error": "Hydrogen's levels were 0.07 eV from measured ones on average in eight semiconductors, though in wide gaps it came out deep where a shallow state is also seen; formation energies were 0.5 eV off for Schottky and Frenkel pairs, nearly all in halides, and a like calculation of neutral oxygen vacancies was 0.8 eV off."}, "notes": ["Charges from +1 to −1 were calculated, in a supercell of 48 atoms whose images lie 9.7 Å apart. There, at one mean-value k-point, away from Γ, VASP relaxed nine defect structures with PBEsol, and then, with r²SCAN, the best at each charge that the defect held. A relaxation stops, often at its first step in the second functional, once it is predicted to gain under 4 meV more in the first or 8 meV in the second, and that gain is counted. One that runs out of steps may have up to 50 meV left. The size correction (after Kumagai and Oba) uses a static permittivity of 6.2 to 9.5 by axis.", "Only its likeliest places were calculated, so a lower one may have been missed. Only the nearest neighbours are listed, so longer bonds may be left out. HSE06 often makes so wide a gap too narrow, by a few tenths of an eV or, in the widest, by over 2 eV, so levels may lie further from one edge or both than is given, and one just inside the true gap may be missed. The edges' error also passes into the formation energies of charged states, and of those with a shallow or localised carrier.", "The remaining notes are on the crystal's structure and ground state.", "The gap in r²SCAN is typically 20 to 30% too narrow, by our tests."], "caution": "Some of these results are doubtful; see the notes after them.", "structure": {"cell": {"a": 3.973, "c": 15.095}, "sites": [["Sr", "3a", 0, 0, 0], ["C", "3b", 0, 0, 0.5], ["N", "6c", 0, 0, 0.4185]], "relaxed_in": "r²SCAN", "starting_structure": "a measured one from the Crystallography Open Database"}, "values": {"host_band_gap_eV": 4.38, "stable_charges": [1, -1], "transition_levels": [{"charges": "+1/-1", "above_valence_band_eV": 2.54, "below_conduction_band_eV": 1.84}], "formation_energy_with_fermi_level_at_valence_band_top_eV": {"+1": -0.39, "0": 2.83, "-1": 4.69}, "formation_energy_with_fermi_level_in_mid_gap_eV": 1.8, "growth_for_these_energies": {"favours_the_defect": "most", "chemical_potentials_from_elements_at_0_K_eV": {"H": -0.71}, "in_equilibrium_with": ["H₂ gas at 1000 K and 1 bar"]}}, "ground_state": {"method": "r²SCAN", "program": "our DFT code", "energy_above_hull_meV_per_atom": 0, "magnetic_order": "none"}, "notes_on_the_results": {"notes": ["Aligned by the mean electrostatic potential, HSE06's valence-band top lies 0.50 eV below r²SCAN's, and its conduction-band bottom 0.33 eV above r²SCAN's, whose gap is 3.55 eV with the supercell's settings. Unless it is said below, a deep level stays put while those edges move, so its depth changes by that edge's shift.", "The level (+1/−1) takes more than one electron at once (negative U), and there the charge 0 lies 0.67 eV higher.", "At a charge of +1, it has 1 N at 1.04 Å. At a charge of −1, it has 3 Sr at 2.50 to 2.55 Å, 4 N at 2.69 to 2.83 Å and 3 C at 2.73 Å.", "H₂ is taken as no richer than at 1000 K and 1 bar, and all else is at 0 K. With the Fermi level less than 0.39 eV above the valence-band top its energy is below zero, so it would form until it had pushed the Fermi level back.", "Another form of this crystal is 1 meV per atom lower, so this one may be unstable to a distortion that this supercell can't hold."]}, "run_times": {"this_property": ["Our DFT code, r²SCAN single point (4 atoms, 196 k-points): 4 s on 4 vCPUs (AMD EPYC).", "Our DFT code, HSE06 single point with band energies (4 atoms, 108 k-points, bands at 2 k-points): 7 s on 16 vCPUs (AMD EPYC).", "Our DFT code, r²SCAN single point with band energies (4 atoms, 320 k-points, bands at 4 k-points): 6 s on 4 vCPUs (AMD EPYC).", "Our DFT code, r²SCAN DFPT Γ-point phonons, permittivity and Born charges with their ground state (4 atoms, 196 k-points, further k-points of its own for the field's response): 16 s on 4 vCPUs (AMD EPYC).", "pydefect, finite-size charge corrections, 9 runs: 2 to 4 s each on 4 vCPUs (AMD EPYC), summing to 30 s.", "Its runs, timed or not, include those on the perfect crystal, and any on an element, but not those behind its hull of competing phases."]}}